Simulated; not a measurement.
{"formula": "LiBeN", "space_group": "P2_1/c", "property": "point defect", "of": {"defect": "interstitial Li"}, "method": {"name": "DD-RSH-CAM supercell at one k-point, with the atoms held where r²SCAN left them after a search in PBEsol, and corrected for its size", "program": "VASP 6.6.1, with our DFT code for the band gap and the permittivities, and pydefect 0.10.1 for the correction"}, "notes": ["Charges from +1 to −1 were calculated, in a supercell of 96 atoms whose images lie 9.8 Å apart. There, at one mean-value k-point, away from Γ, VASP relaxed six defect structures with PBEsol, and then, with r²SCAN, the best at each charge that the defect held. A relaxation stops, often at its first step in the second functional, once it is predicted to gain under 4 meV more in the first or 8 meV in the second, and that gain is counted. One that runs out of steps may have up to 50 meV left. The size correction (after Kumagai and Oba) uses a static permittivity of 7.2 to 10.4 by axis.", "Only its likeliest places were calculated, so a lower one may have been missed. Only the nearest neighbours are listed, so longer bonds may be left out.", "The remaining notes are on the crystal's structure and ground state.", "The gap in r²SCAN is typically 20 to 30% too narrow, by our tests."], "caution": "Some of these results are doubtful; see the notes after them.", "values": {"host_band_gap_eV": 4.96, "stable_charges": [1, 0], "further_charges_may_be_stable": true, "transition_levels": [{"charges": "+1/0", "above_valence_band_eV": null, "below_conduction_band_eV": null}]}, "structure": {"cell": {"a": 4.518, "b": 4.722, "c": 5.777, "beta": 125.09}, "sites": [["Li", "4e", 0.1763, 0.042, 0.4119], ["Be", "4e", 0.4189, 0.6073, 0.6071], ["N", "4e", 0.3482, 0.6958, 0.3001]], "relaxed_in": "r²SCAN", "starting_structure": "a measured one from the Crystallography Open Database"}, "ground_state": {"method": "r²SCAN", "program": "our DFT code", "energy_above_hull_meV_per_atom": 0, "magnetic_order": "none"}, "notes_on_the_results": {"notes": ["VASP then ran DD-RSH-CAM on two of the defect's structures and on the perfect cell, with the atoms held. Those are the states that were stable in r²SCAN or might become so, and the hybrid hasn't tested any other charge. The valence-band top is the perfect cell's highest level, moved by r²SCAN's step from its k-point to the true top, and the gap of 5.0 eV is DD-RSH-CAM's by our DFT code. DD-RSH-CAM's share of exact exchange falls from 100% at short range to 24% at long range, which is the inverse of the crystal's electronic permittivity, and is half way between at 0.4 Å.", "As the Fermi level rises through the gap, the defect's charge goes from +1 to 0. (+1/0) isn't settled: at a charge of 0, the search for a trapped electron found only one that has at most a quarter of its orbital on any one atom, and whose depth this method can't give. Such a carrier can still be a small polaron that one atom shares with its neighbours. By r²SCAN or r²SCAN+rVV10, with the self-interaction taken out, most that we examined had over two thirds of their orbital on seven atoms. It isn't known whether the defect can turn negative.", "Counting from the valence-band top, the study from r²SCAN's energies, in HSE06's gap of 3.9 eV, has (+1/0) not settled.", "At a charge of +1, it has 3 Be at 2.01 to 2.38 Å, 4 N at 2.04 to 2.40 Å and 4 Li at 2.07 to 2.54 Å.", "In DD-RSH-CAM some of the charge is in a band at a charge of 0, so that state is left out.", "These further numbers aren't settled. A state at a charge of 0 isn't counted, since some of the charge is in a band. If it is counted, then by DD-RSH-CAM's own states, at +1 and 0, (+1/0) lies 0.34 eV below the conduction-band bottom. The energy of an electron in a wide orbital depends on the cell. At its one k-point, the perfect crystal's lowest empty level lies 0.41 eV above the conduction-band bottom, and the electron gains up to 0.47 eV by exchange with itself.", "The remaining notes are on the crystal's structure and ground state.", "Only estimates put some other structures of this formula higher, so one may still be lower. They rest partly on a stored DFT result in our DFT code's r²SCAN+rVV10, shifted by a fit to the scale of our DFT code's r²SCAN, and partly on structures that a learned potential relaxed, and DFT didn't."], "on_the_method": {"known_error": "This sort of defect wasn't checked systematically, but donors' levels deeper than 0.1 eV were 0.4 eV from measured ones on average, and anion vacancies' 0.2 eV."}}, "run_times": {"this_property": ["Our DFT code, r²SCAN DFPT permittivity and Born charges with their ground state (12 atoms, 90 k-points, further k-points of its own for the field's response): 8 s on 4 vCPUs (AMD EPYC).", "Our DFT code, RPA@r²SCAN dielectric matrix at one q-point with its ground state (12 atoms, 6 k-points, 905 empty bands, 150 eV screening cutoff): 9 s on 16 vCPUs (AMD EPYC).", "Our DFT code, DD-RSH-CAM single point (12 atoms, 48 k-points): 15 s on 16 vCPUs (AMD EPYC).", "Our DFT code, DD-RSH-CAM's screened stand-in single point with band energies (12 atoms, 48 k-points, bands at 1 k-point): 19 s on 16 vCPUs (AMD EPYC).", "Our DFT code, r²SCAN single point (12 atoms, 90 k-points): 7 s on 4 vCPUs (AMD EPYC).", "Our DFT code, HSE06 single point with band energies (12 atoms, 48 k-points, bands at 1 k-point): 16 s on 16 vCPUs (AMD EPYC).", "Our DFT code, r²SCAN single point with band energies (12 atoms, 180 k-points, bands at 4 k-points): 7 s on 4 vCPUs (AMD EPYC).", "Our DFT code, r²SCAN DFPT Γ-point phonons, permittivity and Born charges with their ground state (12 atoms, 90 k-points, further k-points of its own for the field's response): 19 s on 16 vCPUs (AMD EPYC).", "pydefect, finite-size charge corrections, 10 runs: 2 to 4 s each on 4 vCPUs (AMD EPYC), summing to 31 s.", "Its runs, timed or not, include those on the perfect crystal, and the semilocal search for the defect's structures."]}}